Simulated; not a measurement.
{"formula": "BaMg2Sn2O7", "space_group": "I4/mmm", "property": "effective masses", "method": {"name": "r²SCAN without spin–orbit coupling or phonons, as the bare bands' conductivity masses, averaged over each edge's carriers at 300 K", "program": "The DFT code and BoltzTraP2 26.3.1", "known_error": "In our tests against HSE06 with spin–orbit coupling, r²SCAN's mean masses were 8% off for the electrons of 12 semiconductors and 13% off for the holes of nine, which were mostly too light."}, "notes": ["A carrier's mass is the harmonic mean over directions.", "The distance to the next band is the least at one k-point, among the states within 0.1 eV of the edge.", "Values are capped at 50 mₑ. A heavier mass is only rough, and the interpolation's noise can make it far too light.", "Coordinates of k are in the reciprocal axes of the conventional cell.", "The remaining notes are on the crystal's structure and ground state.", "The gap of an oxide of Zn, Cd, In or tetravalent Sn in r²SCAN is often half the real one."], "structure": {"cell": {"a": 4.144, "c": 17.229}, "sites": [["Ba", "2a", 0, 0, 0], ["Mg", "4d", 0, 0.5, 0.25], ["Sn", "4e", 0, 0, 0.3826], ["O", "2b", 0, 0, 0.5], ["O", "4e", 0, 0, 0.2639], ["O", "8g", 0, 0.5, 0.1228]], "relaxed_in": "r²SCAN", "starting_structure": "a calculated one from the Alexandria database"}, "values": {"electron_mass_mₑ": 0.33, "electron_masses_by_direction_mₑ": {"in the ab plane": 0.3, "along c": 0.41}, "electron_density_of_states_mass_mₑ": 0.32, "effective_density_of_conduction_states_at_300_K_per_cm3": 4.6e+18, "conduction_bottom_at": "Γ", "distance_to_the_next_conduction_band_eV": 2.2, "hole_mass_mₑ": 1.6, "hole_masses_by_direction_mₑ": {"in the ab plane": 1.0, "along c": "over 50"}, "hole_density_of_states_mass_mₑ": 3.7, "effective_density_of_valence_states_at_300_K_per_cm3": 1.8e+20, "valence_top_at": "zone-boundary point k = (0.5, 0.5, 0)", "distance_to_the_next_valence_band_eV": 0.0}, "ground_state": {"method": "r²SCAN", "program": "dft", "energy_above_hull_meV_per_atom": 44, "magnetic_order": "none"}, "notes_on_the_results": {"notes": ["Holes, whose edge lies at the zone-boundary point k = (0.5, 0.5, 0): 1.04 mₑ in the ab plane and 2600 along c, with a harmonic mean of 1.56. Their density-of-states mass, with all bands and valleys, is 3.69 mₑ. At the edge's own wavevector, the next band lies 0.02 eV lower. Among the states within 0.1 eV of the edge, that vertical distance falls to zero."]}, "run_times": {"this_property": ["r²SCAN single point with band energies, 3 runs (12 atoms, 64 k-points): from 6 s (bands at 1 k-point) to 9 s (bands at 48 k-points) on 4 vCPUs (AMD EPYC), summing to 23 s.", "r²SCAN single point with band energies, 4 runs (12 atoms, 64 k-points): from 9 s (bands at 130 k-points) to 23 s (bands at 320 k-points) on 16 vCPUs (AMD EPYC), summing to 56 s.", "BoltzTraP2, band interpolation and Boltzmann transport (12 atoms, 3 bands, 354 irreducible k-points): 15 s on 4 vCPUs (AMD EPYC).", "Together these used 17 vCPU-minutes."]}}